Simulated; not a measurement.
{"formula": "La2PdIn2", "space_group": "C2/m", "property": "plasma frequency and Fermi velocity", "method": {"name": "r²SCAN", "program": "The DFT code and BoltzTraP2 26.3.1", "known_error": "In our tests on 28 metals, its plasma frequencies missed the measured ones by 13% in the median and were mostly too high, most of all in the magnets Fe and FeSn, at 1.7 and 2.6 times the measured."}, "notes": ["BoltzTraP2 interpolated the bands from 551 irreducible k-points. The sums over the Fermi surface are at 300 K, without spin–orbit coupling. The plasma frequency is Drude's, unscreened. All electrons are taken to have one mean free path λ, which isn't calculated. Correlations that make electrons heavier are left out."], "caution": "The crystal's structure or ground state is in some doubt; see the notes after the results.", "structure": {"cell": {"a": 12.467, "b": 4.052, "c": 13.075, "beta": 118.54}, "sites": [["La", "4i", 0.0745, 0, 0.3538], ["La", "4i", 0.2073, 0, 0.1183], ["Pd", "4i", 0.2804, 0, 0.7056], ["In", "4i", 0.3792, 0, 0.4074], ["In", "4i", 0.4768, 0, 0.1076]], "relaxed_in": "r²SCAN", "starting_structure": "a calculated one from the Alexandria database"}, "values": {"plasma_frequency_eV": 2.77, "rms_fermi_velocity_1e5_m_per_s": 3.68, "resistivity_times_mean_free_path_1e-16_ohm_m2": 25.4, "lowest_plasma_frequency_eV": 1.63, "highest_plasma_frequency_eV": 3.91, "resistivity_times_mean_free_path_along_best_axis_1e-16_ohm_m2": 14.2, "resistivity_times_mean_free_path_along_worst_axis_1e-16_ohm_m2": 58.0}, "ground_state": {"method": "r²SCAN", "program": "dft", "energy_above_hull_meV_per_atom": 84, "magnetic_order": "none"}, "notes_on_the_results": {"notes": ["The plasma frequency is 3.91 eV along b, 2.26 at 6° from c and 1.63 at 6° from the normal to the bc plane, with a root mean square of 2.77. On their own k-mesh, these sums have 0.63 states per eV and atom at the Fermi level.", "The resistivity times λ is 14.2 × 10⁻¹⁶ Ω m² along b, 33.0 at 5° from c and 58.0 at 5° from the normal to the bc plane, with a harmonic mean of 25.4.", "The remaining notes are on the crystal's structure and ground state.", "Started from a learned potential's guess instead, DFT relaxes the crystal into another form, with space group C2/m and 27.85 Å³ per atom, which is 6 meV per atom lower, and which the energy above the hull doesn't count."]}, "run_times": {"this_property": ["r²SCAN single point with band energies, 5 runs (10 atoms, 180 k-points): from 14 s (bands at 198 k-points) to 64 s (bands at 320 k-points) on 16 vCPUs, summing to 3.5 min.", "BoltzTraP2, band interpolation and Boltzmann transport, 3 runs (10 atoms, 7 bands): from 4 s (82 irreducible k-points) to 5 s (551 irreducible k-points) on 4 vCPUs (AMD EPYC), summing to 13 s.", "Together these used 57 vCPU-minutes."]}}